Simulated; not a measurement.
{"formula": "Er2OS2", "space_group": "P2_1/c", "property": "infrared spectrum", "method": {"name": "r²SCAN, from the harmonic vibrations at Γ and the Born charges", "program": "our DFT code", "known_error": "In our tests of r²SCAN on 200 measured infrared and Raman lines of 41 crystals, half of the frequencies were within 1.6% and nine in ten within 7%, soft ones worst, but no intensity was compared with a measurement; none of those tests used our PAW files with 4f in the core."}, "notes": ["By symmetry, the optical modes are 15Ag + 15Bg, seen in Raman spectra alone; and 14Au + 13Bu, seen in infrared spectra alone.", "Only a few kinds of bond are examined in naming a mode's motion, so it may also stretch others.", "The lines are at their harmonic, transverse frequencies. Stability away from Γ wasn't calculated. Intensities are areas, averaged over directions and for a mole of the formula as it's written. A relative one has the largest as 100, and is null where symmetry forbids the line. Brackets give the direction of the field that is absorbed. Only the main shares of the kinetic energy are given.", "The remaining notes are on the crystal's structure and ground state.", "Er is calculated as trivalent, with its 4f electrons held in the core, so their moment and levels are left out. Its PAW file is pslibrary's, regenerated with an added f projector that was set by agreement with VASP.", "The gap in r²SCAN is usually too narrow, but the 4f levels that are left out, above all Pr's and Tb's, can really lie inside a wide gap, and make the real one narrower still."], "caution": "Some of these results are doubtful; see the notes after them.", "values": {"infrared_active_lines": 27, "strongest_line_cm-1": 445, "its_intensity_km_per_mol": 374, "total_intensity_km_per_mol": 3164, "highest_polar_longitudinal_frequency_cm-1": 509, "lines": [{"frequency_cm-1": 66, "symmetry": "Au (∥ b)", "relative_intensity": 0, "raman_active": false, "kinetic_energy": "Er 88%"}, {"frequency_cm-1": 67, "symmetry": "Ag", "relative_intensity": null, "raman_active": true, "kinetic_energy": "Er 87%"}, {"frequency_cm-1": 79, "symmetry": "Bg", "relative_intensity": null, "raman_active": true, "kinetic_energy": "Er 96%"}, {"frequency_cm-1": 80, "symmetry": "Ag", "relative_intensity": null, "raman_active": true, "kinetic_energy": "Er 97%"}, {"frequency_cm-1": 82, "symmetry": "Bu (⊥ b)", "relative_intensity": 2, "raman_active": false, "kinetic_energy": "Er 91%"}, {"frequency_cm-1": 95, "symmetry": "Au (∥ b)", "relative_intensity": 0, "raman_active": false, "kinetic_energy": "Er 97%"}, {"frequency_cm-1": 96, "symmetry": "Bg", "relative_intensity": null, "raman_active": true, "kinetic_energy": "Er 96%"}, {"frequency_cm-1": 101, "symmetry": "Ag", "relative_intensity": null, "raman_active": true, "kinetic_energy": "Er 92%"}, {"frequency_cm-1": 104, "symmetry": "Au (∥ b)", "relative_intensity": 1, "raman_active": false, "kinetic_energy": "Er 93%"}, {"frequency_cm-1": 107, "symmetry": "Bg", "relative_intensity": null, "raman_active": true, "kinetic_energy": "Er 94%"}, {"frequency_cm-1": 113, "symmetry": "Au (∥ b)", "relative_intensity": 0, "raman_active": false, "kinetic_energy": "Er 98%"}, {"frequency_cm-1": 119, "symmetry": "Ag", "relative_intensity": null, "raman_active": true, "kinetic_energy": "Er 93%"}, {"frequency_cm-1": 121, "symmetry": "Ag", "relative_intensity": null, "raman_active": true, "kinetic_energy": "Er 98%"}, {"frequency_cm-1": 125, "symmetry": "Bu (⊥ b)", "relative_intensity": 0, "raman_active": false, "kinetic_energy": "Er 95%"}, {"frequency_cm-1": 131, "symmetry": "Bg", "relative_intensity": null, "raman_active": true, "kinetic_energy": "Er 97%"}, {"frequency_cm-1": 141, "symmetry": "Bu (⊥ b)", "relative_intensity": 33, "raman_active": false, "kinetic_energy": "Er 61%, S 39%"}, {"frequency_cm-1": 142, "symmetry": "Ag", "relative_intensity": null, "raman_active": true, "kinetic_energy": "Er 91%"}, {"frequency_cm-1": 152, "symmetry": "Bg", "relative_intensity": null, "raman_active": true, "kinetic_energy": "Er 90%"}, {"frequency_cm-1": 156, "symmetry": "Bu (⊥ b)", "relative_intensity": 53, "raman_active": false, "kinetic_energy": "S 51%, Er 47%"}, {"frequency_cm-1": 158, "symmetry": "Au (∥ b)", "relative_intensity": 0, "raman_active": false, "kinetic_energy": "Er 98%"}, {"frequency_cm-1": 174, "symmetry": "Bu (⊥ b)", "relative_intensity": 6, "raman_active": false, "kinetic_energy": "Er 90%"}, {"frequency_cm-1": 180, "symmetry": "Ag", "relative_intensity": null, "raman_active": true, "kinetic_energy": "S 79%, Er 21%"}, {"frequency_cm-1": 184, "symmetry": "Au (∥ b)", "relative_intensity": 0, "raman_active": false, "kinetic_energy": "S 89%"}, {"frequency_cm-1": 192, "symmetry": "Bu (⊥ b)", "relative_intensity": 91, "raman_active": false, "kinetic_energy": "S 83%"}, {"frequency_cm-1": 194, "symmetry": "Ag", "relative_intensity": null, "raman_active": true, "kinetic_energy": "S 96%"}, {"frequency_cm-1": 195, "symmetry": "Bg", "relative_intensity": null, "raman_active": true, "kinetic_energy": "S 58%, Er 40%"}, {"frequency_cm-1": 206, "symmetry": "Au (∥ b)", "relative_intensity": 91, "raman_active": false, "kinetic_energy": "S 88%"}, {"frequency_cm-1": 207, "symmetry": "Bg", "relative_intensity": null, "raman_active": true, "kinetic_energy": "S 59%, Er 41%"}, {"frequency_cm-1": 212, "symmetry": "Bu (⊥ b)", "relative_intensity": 68, "raman_active": false, "kinetic_energy": "S 88%"}, {"frequency_cm-1": 223, "symmetry": "Au (∥ b)", "relative_intensity": 79, "raman_active": false, "kinetic_energy": "S 87%"}, {"frequency_cm-1": 224, "symmetry": "Bg", "relative_intensity": null, "raman_active": true, "kinetic_energy": "S 74%, Er 23%"}, {"frequency_cm-1": 227, "symmetry": "Ag", "relative_intensity": null, "raman_active": true, "kinetic_energy": "S 92%"}, {"frequency_cm-1": 235, "symmetry": "Bu (⊥ b)", "relative_intensity": 32, "raman_active": false, "kinetic_energy": "S 86%"}, {"frequency_cm-1": 242, "symmetry": "Au (∥ b)", "relative_intensity": 4, "raman_active": false, "kinetic_energy": "S 93%"}, {"frequency_cm-1": 245, "symmetry": "Bu (⊥ b)", "relative_intensity": 44, "raman_active": false, "kinetic_energy": "S 92%"}, {"frequency_cm-1": 246, "symmetry": "Bg", "relative_intensity": null, "raman_active": true, "kinetic_energy": "S 87%"}, {"frequency_cm-1": 246, "symmetry": "Ag", "relative_intensity": null, "raman_active": true, "kinetic_energy": "S 96%"}, {"frequency_cm-1": 267, "symmetry": "Au (∥ b)", "relative_intensity": 0, "raman_active": false, "kinetic_energy": "S 92%"}, {"frequency_cm-1": 274, "symmetry": "Bg", "relative_intensity": null, "raman_active": true, "kinetic_energy": "S 93%"}, {"frequency_cm-1": 285, "symmetry": "Bu (⊥ b)", "relative_intensity": 7, "raman_active": false, "kinetic_energy": "S 90%"}, {"frequency_cm-1": 288, "symmetry": "Bg", "relative_intensity": null, "raman_active": true, "kinetic_energy": "S 92%"}, {"frequency_cm-1": 288, "symmetry": "Ag", "relative_intensity": null, "raman_active": true, "kinetic_energy": "S 90%"}, {"frequency_cm-1": 293, "symmetry": "Ag", "relative_intensity": null, "raman_active": true, "kinetic_energy": "S 97%"}, {"frequency_cm-1": 311, "symmetry": "Au (∥ b)", "relative_intensity": 11, "raman_active": false, "kinetic_energy": "S 86%"}, {"frequency_cm-1": 319, "symmetry": "Bg", "relative_intensity": null, "raman_active": true, "kinetic_energy": "S 92%"}, {"frequency_cm-1": 394, "symmetry": "Au (∥ b)", "relative_intensity": 53, "raman_active": false, "kinetic_energy": "O 86%", "motion": "stretches Er–O"}, {"frequency_cm-1": 401, "symmetry": "Bg", "relative_intensity": null, "raman_active": true, "kinetic_energy": "O 89%", "motion": "stretches Er–O"}, {"frequency_cm-1": 401, "symmetry": "Ag", "relative_intensity": null, "raman_active": true, "kinetic_energy": "O 96%", "motion": "stretches Er–O"}, {"frequency_cm-1": 407, "symmetry": "Bu (⊥ b)", "relative_intensity": 99, "raman_active": false, "kinetic_energy": "O 90%", "motion": "stretches Er–O"}, {"frequency_cm-1": 428, "symmetry": "Ag", "relative_intensity": null, "raman_active": true, "kinetic_energy": "O 90%", "motion": "stretches Er–O"}, {"frequency_cm-1": 436, "symmetry": "Au (∥ b)", "relative_intensity": 40, "raman_active": false, "kinetic_energy": "O 88%", "motion": "stretches Er–O"}, {"frequency_cm-1": 436, "symmetry": "Bg", "relative_intensity": null, "raman_active": true, "kinetic_energy": "O 88%", "motion": "stretches Er–O"}, {"frequency_cm-1": 445, "symmetry": "Bu (⊥ b)", "relative_intensity": 100, "raman_active": false, "kinetic_energy": "O 90%", "motion": "stretches Er–O"}, {"frequency_cm-1": 476, "symmetry": "Bu (⊥ b)", "relative_intensity": 18, "raman_active": false, "kinetic_energy": "O 93%", "motion": "stretches Er–O"}, {"frequency_cm-1": 478, "symmetry": "Au (∥ b)", "relative_intensity": 12, "raman_active": false, "kinetic_energy": "O 93%", "motion": "stretches Er–O"}, {"frequency_cm-1": 492, "symmetry": "Ag", "relative_intensity": null, "raman_active": true, "kinetic_energy": "O 95%", "motion": "stretches Er–O"}, {"frequency_cm-1": 538, "symmetry": "Bg", "relative_intensity": null, "raman_active": true, "kinetic_energy": "O 98%", "motion": "stretches Er–O"}]}, "structure": {"cell": {"a": 8.181, "b": 6.801, "c": 6.789, "beta": 99.55}, "sites": [["Er", "4e", 0.0753, 0.1453, 0.3236], ["Er", "4e", 0.3608, 0.5534, 0.2501], ["O", "4e", 0.1164, 0.087, 0.6499], ["S", "4e", 0.1809, 0.6321, 0.5786], ["S", "4e", 0.4242, 0.2227, 0.4694]], "relaxed_in": "r²SCAN", "starting_structure": "a calculated one from the Materials Project"}, "ground_state": {"method": "r²SCAN", "program": "our DFT code", "energy_above_hull_meV_per_atom": 16, "magnetic_order_without_4f_moments": "none"}, "notes_on_the_results": {"notes": ["The second strongest line, at 407 cm⁻¹, is 99% as strong as the strongest, so a small error could make them change places.", "The Born charges, as means over directions and each element's atoms, are 3.88 for Er, −2.88 for O and −2.44 for S."]}, "run_times": {"this_property": ["Our DFT code, r²SCAN DFPT Γ-point phonons, permittivity and Born charges with their ground state (20 atoms, 30 k-points, 96-point k-mesh for the field's response in a reduced basis): 7.8 min on 16 vCPUs (AMD EPYC)."]}}